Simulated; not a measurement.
{"formula": "MgInCrS4", "space_group": "Imma", "property": "dielectric response", "method": {"name": "r²SCAN finite displacements for the vibrations and the Born charges, by forces and Berry phases, and PBEsol+U (U = 2.8 eV on Cr) perturbation theory for the electronic permittivity, at 0 K, in its magnetic order", "program": "dft", "known_error": "In our tests on magnetic insulators, nearly all with a U, PBEsol's electronic permittivity on its own structures was typically 17% above the measured one (17 crystals, whose mean errors ran from 5 to 40%), and in CrN, where it stood in as it does here, both permittivities were about 35% above those of one measured film."}, "notes": ["The indices and the reflectance, at normal incidence, hold well below the gap and above the vibrations, and the polarisability is by Clausius and Mossotti's relation. A single permittivity is a mean over directions, and the single index and the reflectance follow from the mean electronic permittivity. The principal indices are listed lowest first, and the birefringence is their spread.", "Tensors have x along a and y in the plane of a and b, and a Born tensor is that of the atom at its site's listed position, with a row for each direction of the field. An element's sites are numbered in the structure's order.", "The listed frequencies are harmonic, at Γ and transverse, with each degenerate set given once. Stability away from Γ wasn't calculated.", "The remaining notes are on the crystal's structure and ground state.", "r²SCAN can choose the wrong magnetic order, or give one to a crystal that really has none."], "caution": "Some of these results are doubtful; see the notes after them.", "structure": {"cell": {"a": 7.335, "b": 7.45, "c": 10.584}, "sites": [["Mg", "4e", 0, 0.25, 0.6246], ["In", "4a", 0, 0, 0], ["Cr", "4c", 0.25, 0.25, 0.25], ["S", "8h", 0, 0.0291, 0.2478], ["S", "8i", 0.2428, 0.25, 0.0199]], "relaxed_in": "r²SCAN", "starting_structure": "a calculated one from the Materials Project"}, "values": {"static_permittivity": 11.6, "electronic_permittivity": 7.22, "ionic_permittivity": 4.42, "refractive_index": 2.69, "principal_refractive_indices": [2.611, 2.686, 2.76], "birefringence": 0.148, "reflectance_below_the_gap": 0.209, "electronic_polarisability_Å3_per_formula_unit": 23.3, "static_permittivity_tensor": [[11.9, 0, 0], [0, 11.3, 0], [0, 0, 11.7]], "electronic_permittivity_tensor": [[7.62, 0, 0], [0, 6.82, 0], [0, 0, 7.22]], "born_charges_e": [{"site": "Mg", "mean": 2.33, "tensor": [[2.06, 0, 0], [0, 2.57, 0], [0, 0, 2.36]]}, {"site": "In", "mean": 3.29, "tensor": [[2.8, 0, 0], [0, 3.73, 1.36], [0, 1.4, 3.33]]}, {"site": "Cr", "mean": 2.15, "tensor": [[3.09, 0, 0.52], [0, 1.25, 0], [0.43, 0, 2.1]]}, {"site": "S1", "mean": -1.88, "tensor": [[-2.04, 0, 0], [0, -2.03, 0.08], [0, 0.03, -1.58]]}, {"site": "S2", "mean": -2.0, "tensor": [[-1.93, 0, 0.15], [0, -1.75, 0], [0.16, 0, -2.32]]}], "infrared_active_frequencies_cm-1": [70, 101, 105, 112, 128, 139, 228, 236, 245, 245, 272, 273, 287, 288, 298, 300, 331, 341, 356, 373], "permittivity_that_each_adds": [0.08, 0.07, 0.19, 0.16, 0.2, 0.13, 0.42, 0.0, 0.1, 0.99, 0.0, 0.4, 0.0, 0.08, 0.31, 0.25, 0.21, 0.34, 0.29, 0.18], "other_optical_frequencies_cm-1": [69, 165, 171, 182, 185, 191, 195, 216, 217, 219, 260, 275, 283, 285, 285, 339, 340, 356, 377], "highest_polar_longitudinal_frequency_cm-1": 398}, "ground_state": {"method": "r²SCAN", "program": "dft", "energy_above_hull_meV_per_atom": 24, "magnetic_order": "antiferromagnetic"}, "notes_on_the_results": {"notes": ["Those differ slightly, which adds to the error of any difference between the runs, and can by itself fail a check.", "Perturbation theory here doesn't take r²SCAN with spin, so the electronic permittivity is PBEsol+U's, on the same structure. HSE06 gave no electronic permittivity. The response to a field didn't converge with the k-points of our usual mesh, and no finer one was run. So PBEsol stood in for HSE06, with a U of 2.8 eV on Cr. In our tests PBEsol+U's value was 8 to 34% above HSE06's in seven magnets, and 81% in one with a narrow gap, so it doesn't compare well with another crystal's in HSE06.", "Of the 4.42 that the ions add to the mean permittivity, 0.99 comes from the vibration at 245 cm⁻¹ (kinetic energy 53% S, 25% In and 21% Mg), 0.42 from that at 228 cm⁻¹ (44% S, 33% In and 17% Cr) and 0.40 from that at 273 cm⁻¹ (50% Cr and 48% S). The lowest vibration that adds 0.1 or more is at 105 cm⁻¹ (35% Cr, 34% S and 30% In), and adds 0.19. The polar vibrations' mean frequency, weighted by what each adds and taken over inverse squares, is 204 cm⁻¹. That leaves out those under 101 cm⁻¹, which together add only 0.08.", "The lowest optical vibration's kinetic energy is 83% In and 15% S, and the highest one's 83% S and 17% Mg.", "The structure's symmetry forbids piezoelectricity.", "For comparison, the crystal was relaxed again and calculated wholly in PBEsol, with a U of 2.8 eV on Cr. Its volume there is 1.1% smaller. Its gap on the k-mesh is then 1.27 eV. That gives a mean electronic permittivity of 7.19 and a static one of 11.4, with the lowest vibration at 62 cm⁻¹. That relaxation, and any run in PBEsol with phonons or Berry phases, count in this record's times, but not in its values.", "A separate calculation in HSE06, on the structure that is given, and free to go on to a finer k-mesh, gave a mean electronic permittivity of 6.01.", "The remaining notes are on the crystal's structure and ground state.", "Without a U, the gap in r²SCAN of a compound with moments on an open d shell can be several times too narrow."]}, "run_times": {"this_property": ["r²SCAN finite-difference Γ-point phonons with their ground state (28 atoms, 36 k-points, spin-polarised): 8.9 min on 16 vCPUs (AMD EPYC).", "r²SCAN single point with Berry-phase polarisation, 11 runs (28 atoms, 48 k-points, spin-polarised): 15 to 58 s each on 16 vCPUs, summing to 5.8 min.", "r²SCAN single point with Berry-phase polarisation, 2 runs (28 atoms, 48 k-points, spin-polarised): 64 to 99 s each on 4 vCPUs (Intel Xeon).", "r²SCAN single point with Berry-phase polarisation, 3 runs (28 atoms, 48 k-points, spin-polarised): 4 s each on one H100 GPU, summing to 13 s.", "HSE06 single point (28 atoms, 8 k-points, spin-polarised): 60 s on 16 vCPUs (Intel Xeon 6975P-C).", "HSE06 DFPT permittivity and Born charges with their ground state (28 atoms, 8 k-points, spin-polarised): 33 min on 32 vCPUs (Intel Xeon).", "PBEsol+U single point, 3 runs (28 atoms, spin-polarised): from 17 s (3×3×3 k-mesh) to 2.1 min (72 k-points) on 4 vCPUs, summing to 4.4 min.", "PBEsol+U single point with band energies, 5 runs (28 atoms, 72 k-points, spin-polarised): from 50 s (bands at 16 k-points) to 3.2 min (bands at 7 k-points) on 4 vCPUs, summing to 9.7 min.", "PBEsol+U single point with band energies (28 atoms, 72 k-points, bands at 44 k-points, spin-polarised): 4 s on one H100 GPU.", "PBEsol+U DFPT permittivity and Born charges with their ground state (28 atoms, 8 k-points, spin-polarised): 11 min on 4 vCPUs (Intel Xeon 6975P-C).", "PBEsol+U DFPT permittivity and Born charges with their ground state (28 atoms, 36 k-points, further k-points of its own for the field's response, spin-polarised): 12 min on 4 vCPUs (Intel Xeon 6975P-C).", "PBEsol+U relaxation (28 atoms, 3×3×3 k-mesh, spin-polarised, 5 steps): 46 s on 4 vCPUs (Intel Xeon 6975P-C).", "PBEsol+U DFPT Γ-point phonons, permittivity and Born charges with their ground state (28 atoms, 36 k-points, further k-points of its own for the field's response, spin-polarised): 7.6 min on 16 vCPUs (Intel Xeon).", "Together these used 27 vCPU-hours and 16 s of an H100."]}}